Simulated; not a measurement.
{"material": "amorphous SiO₂/largely crystalline HfO₂ with an oxide layer of 75% Pr and 25% Gd", "family": "dipole layers between amorphous silica and largely crystalline hafnia", "design": {"dopant": "Pr", "codopant": "Gd", "share": 25}, "added_cations_1e14_per_cm2": {"Gd": 1.81, "Pr": 5.44}, "method": "Learned potentials made this structure. NEP89 quenched the two films, and PET-MAD relaxed them, and then, with every mass set to 25 u, melted the middle of the stack at 5000 K, held it at 3200 K for 4.5 ps, cooled it to 1400 K in 9 ps and then to 100 K, and relaxed it. r²SCAN in VASP at 420 eV (PAW, Γ point, dipole correction) then relaxed it for up to 12 steps, towards 0.12 eV/Å. Atoms tagged 0 stayed where the potentials put them, and those tagged 2 moved as one body. A threshold shift is the vacuum step of a blank, which is the same stack with a layer of HfO₂, less this stack's. The learned potential is poor for open 4f shells, so it melted Y in place of Gd, and only the DFT relaxation tells the two apart. There Gd is trivalent, with its 4f electrons held in the core, so their levels are left out of the gap. The learned potential is poor for open 4f shells, so it melted La in place of Pr, and only the DFT relaxation tells the two apart. There Pr is trivalent, with its 4f electrons held in the core, so their levels are left out of the gap. Our DFT code has no PAW file of Eu, Gd or Yb with 4f in the core, so VASP calculated these cells. The undoped ones are our DFT code's.", "check_against_measurements": "This method missed its check: for six elements, differences between mean shifts were 0.32 V off, where 0.25 was allowed and predicting no change gives 0.44. That supports a large change's direction, and not its size. The other quantities are unchecked. Measured with Gd alone, in other stacks: about −0.35 V from a cap of unknown dose, though +0.11 V without the gate's silicon overlayer (Caraveo-Frescas et al., Applied Physics Letters, 2012). No measured shift was compared for Pr.", "limits": "There is no silicon channel, gate metal or fixed charge, and the layer was put at the interface by hand. The potentials have no explicit long-range electrostatics. PET-MAD's energies favour large dipoles more than r²SCAN's do, so it probably exaggerates differences between layers. The slab's free faces can set its gap. The melt's height is fixed by an assumed volume for each oxide, which the added thickness mostly repeats.", "note": "This is one small glass. Its step scatters from glass to glass by 0.6 to 1.2 V, depending on the layer, so only the mean of many is a prediction. A state's shares are of its weight inside VASP's PAW spheres, and another division would give other shares.", "caution": "Some of these results are doubtful; see the notes after them.", "zero_of_the_shifts": "The blank only adds HfO₂ to HfO₂, which should shift nothing, yet its vacuum step lies 0.26 ± 0.05 V from that of the stack with no layer, for an unknown cause. So the zero of these shifts is unsure by about that much, and those from the blank were mostly more negative than the measured ones.", "threshold_shift_of_all_cells_V": {"mean": -0.551, "standard_error": 0.065, "cells": 128, "mean_from_the_stack_with_no_layer": -0.287}, "r2SCAN": {"vacuum_step_hafnia_less_silica_eV": -1.667, "slab_gap_eV": 3.606, "highest_filled_state_shares": {"O": 0.91, "Si": 0.01, "Hf": 0.01, "Pr": 0.04, "Gd": 0.02}, "lowest_empty_state_shares": {"O": 0.13, "Si": 0.0, "Hf": 0.86, "Pr": 0.01, "Gd": 0.0}, "threshold_shift_V": 0.205, "largest_force_left_eV_per_angstrom": 0.052, "dopants": {"Gd": {"effective_coordination_number": 4.94, "oxygen_bond_angstrom": 2.262, "share_of_its_oxygens_on_Si": 0.3, "share_of_its_oxygens_on_Hf": 0.6}, "Pr": {"effective_coordination_number": 5.79, "oxygen_bond_angstrom": 2.426, "share_of_its_oxygens_on_Si": 0.4, "share_of_its_oxygens_on_Hf": 0.6}}, "Si_O_Si_bridges": 44, "oxygens_on_one_Si": 9, "O_O_bonds": 0}, "structure_from_the_learned_potentials": {"cell_angstrom": [10.5, 10.5, 29.0], "elements": "O Si O O O O O O O O O O O Si Si Si O O Si Si O O O O Si Si O Si Si O Si O Si O O O O Si O Si Si O O O Si O O O O O Si O O O O O O O Si O Si O Si O O Si Si Si Si O O O Hf O O Hf Hf O O O O O O O O O O O O Hf O O O Hf O Hf O O O O O O Hf O Hf O O Hf Hf Hf O O Hf O O O Hf Hf O O O O Hf O Hf Hf O Hf O Hf O Hf O O Hf Hf O O O Hf O O O Hf Pr Pr Pr Gd O O O O Pr O O O Pr O Gd O O Pr O O", "tags": "01100111000100001100110111110001100100111000001010010110000111100011001111121122222111212221111211212221112211212222112211212122112221122211121211111111111111111111", "positions_angstrom": [[9.02, 7.674, 5.888], [10.015, 7.75, 11.06], [3.245, 7.041, 10.666], [6.569, 7.898, 8.498], [5.704, 0.952, 7.54], [2.432, 8.733, 12.257], [3.487, 7.32, 13.755], [2.558, 1.991, 9.072], [7.184, 9.766, 5.951], [5.627, 4.313, 5.322], [6.888, 3.154, 7.207], [9.027, 2.384, 11.965], [9.786, 10.264, 5.848], [10.114, 6.482, 6.226], [3.222, 9.884, 6.169], [6.782, 3.162, 5.579], [1.008, 2.84, 10.999], [1.233, 6.022, 14.224], [4.653, 4.762, 6.588], [9.652, 3.538, 5.863], [5.824, 5.883, 10.213], [0.652, 6.797, 10.359], [3.261, 10.345, 7.721], [5.727, 2.573, 9.592], [6.008, 5.332, 11.722], [2.111, 6.397, 9.711], [2.252, 10.231, 10.208], [0.31, 4.714, 14.165], [9.175, 4.836, 8.485], [6.327, 1.685, 5.088], [5.993, 0.391, 6.016], [6.918, 9.85, 10.091], [1.473, 9.822, 11.568], [0.166, 2.249, 5.722], [3.303, 5.57, 6.164], [1.171, 3.526, 14.854], [5.41, 5.811, 7.554], [2.508, 6.942, 6.581], [5.117, 8.701, 11.9], [5.17, 2.454, 11.093], [7.758, 8.759, 9.21], [2.224, 7.022, 8.173], [3.272, 8.268, 6.088], [9.987, 6.098, 7.818], [8.67, 9.215, 6.379], [1.891, 0.118, 5.547], [8.618, 7.793, 10.199], [4.352, 3.371, 7.425], [7.404, 9.864, 12.618], [10.084, 5.055, 5.416], [0.534, 0.724, 6.251], [9.612, 4.283, 9.975], [1.067, 7.062, 5.869], [1.029, 0.258, 12.793], [5.463, 0.954, 11.67], [8.748, 9.251, 8.001], [8.274, 3.358, 5.007], [9.363, 3.619, 7.446], [5.638, 2.512, 8.013], [3.626, 2.956, 11.209], [6.177, 9.941, 11.56], [5.983, 3.64, 11.891], [10.055, 3.487, 11.344], [4.597, 10.316, 5.448], [0.81, 0.624, 7.88], [6.348, 6.304, 8.754], [2.355, 3.165, 10.167], [3.8, 7.611, 12.156], [2.168, 0.381, 8.77], [7.698, 5.417, 8.749], [0.037, 9.31, 10.954], [2.292, 4.737, 9.663], [10.343, 7.867, 18.552], [2.081, 3.831, 18.162], [7.257, 9.018, 20.325], [1.959, 0.875, 23.56], [2.073, 10.084, 19.791], [0.227, 3.7, 20.409], [3.708, 7.274, 23.992], [3.708, 10.081, 23.933], [7.206, 10.083, 23.94], [7.21, 2.024, 23.991], [3.708, 4.832, 23.938], [3.637, 1.63, 16.676], [7.32, 3.972, 20.068], [3.651, 3.567, 20.347], [8.948, 4.878, 21.984], [3.963, 5.733, 16.268], [8.957, 7.6, 22.177], [8.957, 0.878, 23.563], [5.457, 10.126, 21.979], [9.448, 9.391, 14.832], [1.589, 1.169, 18.662], [5.452, 10.006, 19.846], [6.7, 1.124, 16.928], [1.958, 6.126, 23.565], [3.553, 6.036, 19.722], [5.792, 6.06, 18.373], [8.947, 10.127, 21.978], [7.558, 3.889, 16.846], [7.206, 4.834, 23.946], [5.457, 4.878, 21.983], [5.459, 0.876, 23.564], [5.277, 3.448, 18.264], [5.255, 4.861, 19.819], [3.732, 8.874, 20.339], [3.708, 2.022, 23.99], [0.209, 3.462, 22.465], [8.258, 10.377, 16.192], [1.934, 4.875, 19.88], [1.956, 4.874, 21.982], [8.774, 1.488, 14.975], [3.71, 8.712, 22.462], [1.959, 2.347, 22.173], [5.458, 7.599, 22.179], [1.956, 10.122, 21.977], [3.42, 2.3, 18.458], [9.215, 4.965, 19.862], [0.206, 10.082, 23.93], [0.209, 7.274, 23.99], [1.723, 8.644, 18.426], [3.89, 0.815, 19.73], [0.209, 8.711, 22.46], [0.049, 9.345, 20.238], [7.208, 3.467, 22.467], [8.683, 10.376, 19.785], [7.21, 7.276, 23.993], [3.709, 3.463, 22.464], [9.065, 1.471, 18.374], [7.271, 2.433, 18.272], [0.21, 2.023, 23.989], [8.957, 6.128, 23.568], [5.46, 2.35, 22.178], [10.367, 7.066, 16.727], [8.852, 5.706, 16.815], [5.459, 6.127, 23.568], [8.958, 2.351, 22.176], [0.207, 4.832, 23.936], [8.651, 6.546, 18.72], [5.782, 4.965, 16.598], [9.41, 4.867, 15.007], [1.958, 7.596, 22.175], [10.29, 4.482, 12.624], [7.208, 8.716, 22.464], [1.496, 8.323, 14.591], [3.788, 7.534, 17.812], [3.42, 4.965, 14.203], [9.382, 0.421, 13.085], [5.567, 3.994, 14.82], [5.223, 9.364, 18.001], [8.966, 9.377, 18.008], [7.159, 6.318, 15.881], [7.636, 3.529, 13.992], [7.296, 5.656, 12.621], [3.2, 8.994, 15.959], [9.718, 7.539, 12.617], [0.419, 2.559, 17.035], [6.769, 9.421, 15.402], [4.845, 10.4, 16.132], [0.46, 6.29, 19.779], [6.909, 1.018, 19.778], [7.734, 7.764, 13.868], [9.733, 4.266, 18.028], [4.691, 5.977, 12.374]]}, "structure_after_r2SCAN": {"cell_angstrom": [10.5, 10.5, 29.0], "elements": "O Si O O O O O O O O O O O Si Si Si O O Si Si O O O O Si Si O Si Si O Si O Si O O O O Si O Si Si O O O Si O O O O O Si O O O O O O O Si O Si O Si O O Si Si Si Si O O O Hf O O Hf Hf O O O O O O O O O O O O Hf O O O Hf O Hf O O O O O O Hf O Hf O O Hf Hf Hf O O Hf O O O Hf Hf O O O O Hf O Hf Hf O Hf O Hf O Hf O O Hf Hf O O O Hf O O O Hf Pr Pr Pr Gd O O O O Pr O O O Pr O Gd O O Pr O O", "tags": "01100111000100001100110111110001100100111000001010010110000111100011001111121122222111212221111211212221112211212222112211212122112221122211121211111111111111111111", "positions_angstrom": [[9.02, 7.674, 5.888], [10.003, 7.854, 11.056], [3.232, 7.047, 10.644], [6.569, 7.898, 8.498], [5.704, 0.952, 7.54], [2.416, 8.742, 12.194], [3.505, 7.423, 13.724], [2.555, 2.001, 9.061], [7.184, 9.766, 5.951], [5.627, 4.313, 5.322], [6.888, 3.154, 7.207], [8.984, 2.606, 12.014], [9.786, 10.264, 5.848], [10.114, 6.482, 6.226], [3.222, 9.884, 6.169], [6.782, 3.162, 5.579], [0.951, 2.782, 10.95], [1.247, 6.188, 14.16], [4.653, 4.762, 6.588], [9.652, 3.538, 5.863], [5.809, 5.887, 10.203], [0.624, 6.909, 10.328], [3.261, 10.345, 7.721], [5.731, 2.621, 9.589], [5.99, 5.367, 11.718], [2.072, 6.428, 9.709], [2.279, 10.243, 10.201], [0.348, 4.884, 14.0], [9.175, 4.836, 8.485], [6.327, 1.685, 5.088], [5.993, 0.391, 6.016], [6.839, 9.937, 9.968], [1.492, 9.874, 11.554], [0.166, 2.249, 5.722], [3.303, 5.57, 6.164], [1.209, 3.677, 14.661], [5.41, 5.811, 7.554], [2.508, 6.942, 6.581], [5.14, 8.741, 11.832], [5.129, 2.524, 11.072], [7.724, 8.805, 9.19], [2.224, 7.022, 8.173], [3.272, 8.268, 6.088], [9.987, 6.098, 7.818], [8.67, 9.215, 6.379], [1.891, 0.118, 5.547], [8.574, 7.902, 10.246], [4.352, 3.371, 7.425], [7.408, 10.028, 12.448], [10.084, 5.055, 5.416], [0.534, 0.724, 6.251], [9.636, 4.324, 9.944], [1.067, 7.062, 5.869], [1.108, 0.293, 12.814], [5.352, 0.996, 11.609], [8.748, 9.251, 8.001], [8.274, 3.358, 5.007], [9.363, 3.619, 7.446], [5.638, 2.512, 8.013], [3.587, 3.031, 11.182], [6.133, 10.029, 11.45], [5.958, 3.678, 11.904], [10.072, 3.584, 11.314], [4.597, 10.316, 5.448], [0.81, 0.624, 7.88], [6.348, 6.304, 8.754], [2.306, 3.179, 10.142], [3.803, 7.645, 12.118], [2.168, 0.381, 8.77], [7.698, 5.417, 8.749], [0.017, 9.432, 10.963], [2.193, 4.759, 9.674], [10.315, 8.21, 18.289], [2.011, 4.155, 17.872], [7.199, 9.395, 20.042], [1.909, 1.276, 23.247], [2.032, 10.433, 19.487], [0.186, 4.077, 20.126], [3.658, 7.675, 23.679], [3.658, 10.482, 23.619], [7.156, 10.484, 23.627], [7.159, 2.426, 23.678], [3.658, 5.233, 23.624], [3.617, 2.023, 16.391], [7.276, 4.319, 19.802], [3.589, 3.925, 20.048], [8.898, 5.28, 21.671], [3.96, 6.041, 16.159], [8.907, 8.001, 21.863], [8.907, 1.279, 23.249], [5.406, 10.528, 21.666], [9.359, 9.572, 14.681], [1.552, 1.49, 18.344], [5.396, 10.384, 19.548], [6.679, 1.467, 16.607], [1.908, 6.527, 23.252], [3.499, 6.368, 19.418], [5.806, 6.437, 18.165], [8.897, 10.528, 21.665], [7.556, 4.222, 16.597], [7.156, 5.235, 23.633], [5.407, 5.279, 21.67], [5.409, 1.278, 23.251], [5.248, 3.808, 17.994], [5.207, 5.215, 19.538], [3.692, 9.241, 20.036], [3.658, 2.423, 23.677], [0.159, 3.864, 22.151], [8.18, 10.596, 15.978], [1.882, 5.225, 19.568], [1.906, 5.275, 21.669], [8.87, 1.704, 14.875], [3.66, 9.113, 22.148], [1.909, 2.749, 21.86], [5.408, 8.0, 21.866], [1.905, 10.524, 21.664], [3.367, 2.669, 18.16], [9.167, 5.313, 19.56], [0.156, 10.483, 23.617], [0.159, 7.675, 23.677], [1.688, 8.968, 18.173], [3.834, 1.176, 19.418], [0.159, 9.112, 22.147], [0.0, 9.694, 19.949], [7.158, 3.869, 22.154], [8.63, 10.739, 19.51], [7.16, 7.677, 23.68], [3.659, 3.864, 22.151], [9.004, 1.826, 18.161], [7.201, 2.748, 17.978], [0.16, 2.424, 23.676], [8.907, 6.529, 23.254], [5.41, 2.751, 21.865], [10.386, 7.402, 16.462], [8.9, 6.019, 16.542], [5.409, 6.528, 23.255], [8.908, 2.752, 21.863], [0.157, 5.233, 23.622], [8.632, 6.878, 18.404], [5.794, 5.336, 16.406], [9.441, 4.998, 14.828], [1.908, 7.998, 21.862], [10.457, 4.689, 12.437], [7.158, 9.118, 22.151], [1.432, 8.46, 14.468], [3.791, 7.902, 17.595], [3.392, 5.105, 14.178], [9.42, 0.568, 12.951], [5.524, 4.234, 14.744], [5.208, 9.733, 17.716], [8.924, 9.708, 17.765], [7.207, 6.627, 15.627], [7.618, 3.683, 13.996], [7.291, 5.741, 12.578], [3.126, 9.284, 15.77], [9.736, 7.647, 12.619], [0.34, 2.821, 16.785], [6.692, 9.688, 15.145], [4.746, 10.72, 15.797], [0.413, 6.64, 19.486], [6.834, 1.364, 19.465], [7.656, 7.968, 13.672], [9.718, 4.604, 17.764], [4.665, 6.016, 12.349]]}, "notes_on_the_results": {"known_limit": "Where our DFT code holds a lanthanide's 4f shell in the core, it uses pslibrary's PAW files with an added f projector. That projector was set by agreement with VASP, so a repeat in VASP isn't wholly independent. "}, "run_times": ["melt and quench of 2 cells with the learned potential PET-MAD, 64 runs (164 atoms): 1,934 to 5,823 s each on 4 vCPUs (AMD EPYC, Intel Xeon).", "r²SCAN relaxation in VASP, 128 runs (164 atoms): 898 to 4,539 s each on 16 vCPUs (AMD EPYC, Intel Xeon).", "HSE06 single point in VASP, 4 runs (164 atoms): 1,324 to 2,390 s each on 16 vCPUs (AMD EPYC, Intel Xeon)."]}